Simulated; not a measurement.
{"formula": "Ce3Nd5N8", "space_group": "R-3m", "property": "relaxed structure and formation energy", "method": {"name": "r²SCAN", "program": "our DFT code", "known_error": "On compounds of trivalent lanthanides with 4f in the core in our tests, it missed measured volumes by 1.5% and five formation enthalpies by 0.1 eV per atom on average. Its competing phases and elements may have used any of our builds. Put on one zero, their energies agreed within 0.13 meV per atom in nine of ten, but about one magnetic run in fifty ended in another state."}, "notes": ["A learned potential took the relaxation's first steps, and DFT finished it. No distortion of lower symmetry was looked for, except any that an order of spins or orbitals brings, so the crystal may be unstable against one.", "The hull is built from a list of measured and predicted phases of these elements, in the same method. Most of those were relaxed by a learned potential and then loosely by DFT, which in a few left the potential's cell as it was.", "The states at the Fermi level are averaged over about 0.1 eV.", "A label such as Nd1 counts that element's sites, in the structure's order.", "The formation energy is relative to fcc Ce, double hcp Nd and N₂ molecules.", "Our list of phases has no other structure of this formula, so none was compared.", "Nd is calculated as trivalent, with its 4f electrons held in the core, so their moment and levels are left out. Its PAW file is pslibrary's, regenerated with an added f projector that was set by agreement with VASP.", "Holding 4f in the core leaves false steps in formation energy from one lanthanide to the next. The energy above the hull mostly cancels these steps. r²SCAN leaves the 4f electron of trivalent Ce at the Fermi level, which can make an insulator a metal. A partly filled 4f shell has several states in r²SCAN, and a calculation can end in one that is up to 0.1 eV per atom above the lowest. A frozen 4f shell overstates the lanthanides' contraction.", "r²SCAN can give a metal moments that are too large, or that the real one lacks, and can choose the wrong order.", "The moment on Ce is the spin alone, without the orbital moment, which opposes the spin and is usually larger."], "caution": "Some of these results are doubtful; see the notes after them.", "values": {"formation_energy_eV_per_atom": -1.649, "energy_above_hull_meV_per_atom": 2, "band_gap_eV": 0.0, "states_at_fermi_level_per_eV_per_atom": 0.49, "unenhanced_sommerfeld_coefficient_mJ_per_K2_per_mol_of_atoms": 1.16, "density_g_per_cm3": 7.76, "volume_Å3_per_atom": 16.76, "magnetic_order_without_the_4f_moments_of_Nd": "antiferromagnetic", "kind_of_order_is_decided_in_this_method": false, "net_moment_without_the_4f_moments_of_Nd_μB_per_formula_unit": 0.0, "dimensions_of_bonding": 3, "is_polar": false, "nearest_neighbours_Å": {"Ce–N": 2.52, "Nd–N": 2.56}, "neighbours": {"Ce": "6 N (4 at 2.52 and 2 at 2.53 Å), 4 Ce at 3.62 Å and 8 Nd at 3.62 Å [CeN₆ octahedron]", "Nd1": "6 N at 2.56 Å, 6 Nd at 3.62 Å and 6 Ce at 3.62 Å [NdN₆ octahedron]", "Nd2": "6 N at 2.56 Å, 6 Ce at 3.62 Å and 6 Nd at 3.62 Å [NdN₆ octahedron]", "Nd3": "6 N (2 at 2.59 and 4 at 2.60 Å), 8 Nd at 3.62 Å and 4 Ce at 3.62 Å [NdN₆ octahedron]", "N1": "3 Ce at 2.53 Å and 3 Nd at 2.59 Å", "N2": "2 Ce at 2.52 Å and 4 Nd (2 at 2.56 and 2 at 2.60 Å)"}, "lowest_mixture_of_other_formulas": [{"formula": "CeNdN2", "space_group": "R-3m", "share_of_atoms": 0.625, "formation_energy_eV_per_atom": -1.664, "structure_is_from": "the Materials Project"}, {"formula": "CeNd5N6", "space_group": "C2/m", "share_of_atoms": 0.375, "formation_energy_eV_per_atom": -1.63, "structure_is_from": "Alexandria"}], "energy_above_that_mixture_meV_per_atom": 2}, "structure": {"cell": {"a": 7.237, "c": 17.736}, "sites": [["Ce", "9d", 0.5, 0, 0.5], ["Nd", "3a", 0, 0, 0], ["Nd", "3b", 0, 0, 0.5], ["Nd", "9e", 0.5, 0, 0], ["N", "6c", 0, 0, 0.2468], ["N", "18h", 0.1639, 0.8361, 0.086]], "relaxed_in": "r²SCAN", "before_relaxation": {"source": "a calculated one from the Alexandria database", "space_group": "R-3m", "cell": {"a": 7.23, "c": 17.7}, "sites": [["Ce", "9d", 0.5, 0, 0.5], ["Nd", "3a", 0, 0, 0], ["Nd", "3b", 0, 0, 0.5], ["Nd", "9e", 0.5, 0, 0], ["N", "6c", 0, 0, 0.245], ["N", "18h", 0.1626, 0.8374, 0.0875]]}}, "notes_on_the_results": {"notes": ["Through its 6 N, Ce shares edges with 4 Ce and 8 Nd, and corners with 6 Nd. Through their 6 N, Nd1 and Nd2 each share edges with 6 Ce and 6 Nd, and corners with 6 Nd (Nd–N–Nd 177°). Through its 6 N, Nd3 shares edges with 4 Ce and 8 Nd, and corners with 6 Ce.", "The relaxed crystal is itself among the listed phases, one from Alexandria.", "The magnetic order is undecided, since the lowest states are too close to rank with confidence."]}, "run_times": {"relaxation_and_ground_state": ["The learned potential PET-OMat, first guess at the structure, which DFT may not use (16 atoms): 8 s on 4 vCPUs (Intel Xeon).", "Our DFT code, r²SCAN single point, 4 runs (16 atoms): from 17 s (128 k-points, spin-polarised, light settings) to 49 s (5×5×5 k-mesh, spin-polarised, light settings) on 4 vCPUs (Intel Xeon), summing to 2.0 min.", "Our DFT code, r²SCAN single point, 11 runs (spin-polarised): from 9 s (16 atoms, 5×5×5 k-mesh, light settings) to 2.8 min (64 atoms, 64 k-points, light settings) on 16 vCPUs, summing to 10 min.", "Our DFT code, r²SCAN relaxation (16 atoms, 196 k-points, spin-polarised, 6 steps): 34 s on 16 vCPUs (Intel Xeon).", "Our DFT code, r²SCAN single point with band energies (32 atoms, 200 k-points, bands at 68 k-points, spin-polarised): 2.0 min on 16 vCPUs (Intel Xeon).", "Together these used 3.5 vCPU-hours."]}}